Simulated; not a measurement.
{"property": "capture of carriers at a defect's level", "host": "Hf₀.₅Zr₀.₅O₂ in hafnia's polar orthorhombic form, with Hf and Zr in alternate (001) planes", "formula": "HfZrO4", "space_group": "Pc", "defect": "Y on a site of Hf next to Y on a site of Zr", "symbol": "Y_Hf–Y_Zr", "level": "(+1/0)", "method": "Every value is calculated by DFT, and not measured, in our plane-wave PAW DFT code. Each is under its method's name: the screened hybrid HSE06; DD-r²SCAN, which is r²SCAN with a share of 1/ε∞ = 0.205 of unscreened exact exchange; the middle-range hybrid HISS; or plain r²SCAN, whose gap is too narrow. The cell has 144 sites, on r²SCAN's lattice, with one mean-value k-point and smooth cutoffs centred on 510 eV (HSE06 and HISS) and 540 eV (DD-r²SCAN and r²SCAN). Each charge's start came from a search of many sites, shapes and spins in r²SCAN and HSE06, on an earlier build. HSE06 relaxed those starts. To find two states that a downhill path joins, one charge's structure is then given the other charge and relaxed. Each method relaxed both states at those spins, and followed each along the line through the minima, with closed shells kept unpolarised. Lower electronic states were searched for at both minima's structures, and not at the other points. The points take a looser SCF tolerance than the default, which moved a test's energy by under 0.2 meV. Where the carrier leaves its orbital on the defect, the difference of the two curves is extended as a straight line. Levels have Kumagai and Oba's correction (Phys. Rev. B 89, 195205), and count from that method's own band edges. The ions beyond the cell are added, as a second vibration that a point charge displaces, to the relaxation energies, Huang–Rhys factors, light, barriers and cross-sections. Cross-sections follow Alkauskas, Yan and Van de Walle (Phys. Rev. B 90, 075202), on each method's anharmonic curves. All take HSE06's electron–phonon coupling with the bands within 26 meV of the edge, uncorrected for the cell's charge, and a point charge's Sommerfeld factor at HSE06's harmonic mean mass. That analysis is by our own code. There is no spin–orbit coupling, dispersion term, vibrational entropy or narrowing of the gap by vibrations.", "lab_check": {"result": "This kind missed most of the marks that were set before it was compared with measurements. Only its levels passed. The figures are HSE06's, mostly for Si, Ge and GaN, and no gate oxide or silicon nitride was checked.", "levels": "Passed in HSE06 and DD-r²SCAN, and missed in the other two. 55 of 57 were found, and missed by 0.13 eV on average (10% of the gap), and by up to 0.67. DD-r²SCAN's missed by 0.13, HISS's by 0.18 and r²SCAN's by 0.28. Differences within a host missed by 0.14 eV, which is 90% of their mean size, though those over 0.2 eV had the right sign in 93% of pairs. The only three in oxides (Ga₂O₃ and ZnO) were all about 0.4 eV too shallow (34 to 71% of their depth). HSE06's gaps of GaN and AlN are 8% too narrow, and the other hybrids' 5 to 16% too wide. Oxides' gaps may be further off.", "relaxation_energies": "Missed. 20 were too large by 0.17 eV on average (53% of the measured mean), as an offset and not a factor, and the other hybrids' were larger still. In GaN about 0.07 eV of that comes from how the measured ones are defined. Changes within a host were good to 28%, and those over 0.1 eV had the right sign in 96% of pairs. Ten phonon energies were 37% too low, largely as they leave out the ions beyond the cell.", "light": "Missed. All 16 energies were too low, by 0.45 eV on average (17%; DD-r²SCAN's missed by 12% and HISS's by 11%) and by up to 1.3 in ZnO, though changes over 0.2 eV within a host all had the right sign. Ten widths in GaN were within 11% on average, but their order was unreliable.", "cross_sections": "Missed badly. 30 of 44 got a value. The 16 that release under three times their relaxation energy were off by a median factor of 10, and by up to 10⁵. The other 14 were off by a median factor of about 6,000, and by up to 10¹⁰ or more, nearly all too low, as were all 7 at attractive centres.", "barriers": "Missed. The cross-sections' own had a value for only 11, which missed by 0.02 eV on average, or as much as their size. Of the 16 classical barriers on the curves, 8 were under 0.1 eV, and the rest were 0.12 to 2.3 eV. So a high barrier or a small cross-section here doesn't show that the real capture is slow."}, "known_error": "A random sample, of 69 levels of 25 defects, was repeated in HSE06 in a cell about twice as large, at one k-point. In gaps over 2 eV the levels moved by 0.3% of the gap on average, the relaxation energies by 1.5% of their mean and the barriers by 5% of theirs. In narrower gaps those were 1.3%, 7% and 27%, the last mostly in a few cases. Cross-sections typically moved under twofold, but at worst by over 10⁵ (in Ge). By the later, fuller set of those repeats, about one in nine distances between the minima, and one in seven Huang–Rhys factors, moved by 10% or more. Searching 26 crossings in all coordinates changed their barriers by about 20% of their mean, and lowered 5 by over 0.1 eV. In a small cell, VASP's HSE06 repeated 172 sums of the two relaxation energies to 0.3% of their mean in the wider gaps, and to 0.5% in the narrower. In one more it ended in another electronic state, and was 55% higher. A barrier that rests on an extended curve is rough. Searching 61 defects again, with three times the random moves, found a lower state at 7 of their 183 stable charges (4%).", "definitions": "Q is the mass-weighted distance along the straight line from the higher charge's minimum (x = 0) to the lower's (x = 1). A charge's relaxation energy is its energy at the other's structure above its own minimum. Its phonon energy is from the cell's curvature along Q about that minimum, and its Huang–Rhys factor counts the phonons in its relaxation. A barrier on the curves is the least classical energy at which the two states meet, with the carrier at its band's edge. Tunnelling or a crossing off the line can make a real activation energy far lower, and a repulsive centre's field adds to it. Marcus's is (released − λ)²/4λ, for the mean relaxation energy λ, where the two are within twofold. A capture is inverted if it releases more than the final charge's relaxation energy. Light's energies are vertical ones, between the level and that band's edge. They're given where they lie in the gap and both charges keep the carrier on the defect, and don't show that it glows. A width is at half height, for a Gaussian. It takes one vibration along the line for all those in the cell, and so is narrower than they would give wherever soft and stiff ones both take part. A cross-section is for direct capture by many phonons alone, into one final structure, and is the coefficient over √(3kT/m), with the density-of-states mass. It leaves out capture through excited or hydrogen-like states, other vibrations, Auger capture and light, so a real one can be far larger. The carrier is taken to be in its band, though many oxides trap holes by themselves. A host's atom between the sites, with an empty site beside it, has sometimes just swung aside by about 1 Å, with its bonds whole. A small v is a vacancy.", "notes_with_values_in_HSE06_unless_they_name_another_method": ["In this host HSE06 traps a hole with no defect, about 0.35 eV from its band's edge. So a defect binds one only by as much as its level is deeper than that.", "Some of these results are doubtful; see the notes after them."], "band_gap_eV": {"HSE06": 5.62, "DD-r²SCAN": 6.33, "HISS": 6.49, "r²SCAN": 4.47}, "level_above_valence_band_eV": {"HSE06": 0.57, "DD-r²SCAN": 0.94, "HISS": 1.03, "r²SCAN": 0.0}, "distance_between_the_minima_u½Å": {"HSE06": 3.17, "DD-r²SCAN": 3.18, "HISS": 3.31, "r²SCAN": 2.64}, "longest_move_of_an_atom_Å": {"HSE06": 0.22, "DD-r²SCAN": 0.16, "HISS": 0.16, "r²SCAN": 0.19}, "part_of_each_relaxation_energy_from_ions_beyond_the_cell_eV": 0.29, "states": [{"charge": 1, "net_spin_μB": 1, "structure_in_HSE06": "One Y lies on a 7-fold site of Hf, with 7 O at 2.20 to 2.38 Å. One Y lies on a 7-fold site of Zr, with 8 O at 2.15 to 2.88 Å. Those two atoms are 3.85 Å apart. Of the host's other atoms, these have drawn together: O–O from 2.73 to 1.45 Å. Of the host's other atoms, these have drawn apart: O–Zr from 2.16 to 3.19 Å.", "relaxation_is_a_rough_one_from_an_extended_curve_in": "HSE06, DD-r²SCAN, HISS and r²SCAN", "relaxation_energy_eV": {"HSE06": 1.0, "DD-r²SCAN": 1.12, "HISS": 1.32, "r²SCAN": 0.62}, "phonon_energy_meV": {"HSE06": 27, "DD-r²SCAN": 28, "HISS": 29, "r²SCAN": 22}, "Huang_Rhys_factor": {"HSE06": 30.0, "DD-r²SCAN": 33.0, "HISS": 40.0, "r²SCAN": 19.0}}, {"charge": 0, "net_spin_μB": 0, "structure_in_HSE06": "One Y lies on a 7-fold site of Hf, with 7 O at 2.17 to 2.37 Å. One Y lies on a 7-fold site of Zr, with 8 O at 2.15 to 3.03 Å. Those two atoms are 3.85 Å apart. Of the host's other atoms, these have drawn together: O–O from 2.73 to 1.45 Å. Of the host's other atoms, these have drawn apart: O–Zr from 2.16 to 3.18 Å.", "relaxation_energy_eV": {"HSE06": 1.45, "DD-r²SCAN": 1.4, "HISS": 1.46, "r²SCAN": 1.0}, "phonon_energy_meV": {"HSE06": 31, "DD-r²SCAN": 31, "HISS": 31, "r²SCAN": 29}, "Huang_Rhys_factor": {"HSE06": 41.0, "DD-r²SCAN": 40.0, "HISS": 42.0, "r²SCAN": 28.0}}], "electron_capture": {"reaction": "Y_Hf–Y_Zr(+1) + e⁻ → Y_Hf–Y_Zr(0)", "centre": "attractive", "energy_released_eV": {"HSE06": 5.05, "DD-r²SCAN": 5.4, "HISS": 5.47, "r²SCAN": 4.47}, "barrier_rests_on_an_extended_curve_in": "r²SCAN", "barrier_on_the_curves_eV": {"DD-r²SCAN": "over 2.5", "HISS": "over 2.5"}, "Marcus's_barrier_eV": {"HSE06": "over 2.5", "DD-r²SCAN": "over 2.5", "HISS": "over 2.5", "r²SCAN": "over 2.5"}, "emitted_light_eV": {"HSE06": 3.6, "DD-r²SCAN": 3.99, "HISS": 4.01, "r²SCAN": 3.47}, "its_width_at_0_K_eV": {"HSE06": 0.61, "DD-r²SCAN": 0.58, "HISS": 0.57, "r²SCAN": 0.54}, "doubts_on_the_cross_section": "In HSE06 the capture releases over three times its relaxation energy, where one vibration gives far too little, and other routes usually take over. An attractive centre often captures much faster through its hydrogen-like states.", "direct_multiphonon_cross_section_at_300_K_cm²": {"HSE06": "under 1e-24", "DD-r²SCAN": "under 1e-24", "HISS": "under 1e-24", "r²SCAN": "under 1e-24"}, "in_HSE06": {"coupling_eV_per_u½Å": 0.0077, "coupling_taken_at": "Y_Hf–Y_Zr(+1)", "Sommerfeld_factor_at_300_K": 9.2}}, "hole_capture": {"reaction": "Y_Hf–Y_Zr(0) + h⁺ → Y_Hf–Y_Zr(+1)", "centre": "neutral", "energy_released_eV": {"HSE06": 0.57, "DD-r²SCAN": 0.94, "HISS": 1.03, "r²SCAN": 0.0}, "barrier_rests_on_an_extended_curve_in": "HSE06, DD-r²SCAN, HISS and r²SCAN", "barrier_on_the_curves_eV": {"HSE06": 0.06, "DD-r²SCAN": 0.01, "HISS": 0.02}, "Marcus's_barrier_eV": {"HSE06": 0.09, "DD-r²SCAN": 0.02, "HISS": 0.02, "r²SCAN": 0.2}, "absorbed_light_that_frees_the_carrier_eV": {"HSE06": 2.02, "DD-r²SCAN": 2.34, "HISS": 2.49, "r²SCAN": 1.0}, "doubts_on_the_cross_section": "A value over 1.7e-14 cm² passes what s-wave scattering allows at 300 K, so it only shows that the capture is very fast.", "direct_multiphonon_cross_section_at_300_K_cm²": {"HSE06": 7e-15, "DD-r²SCAN": 4e-14, "HISS": 2.6e-14, "r²SCAN": 5.2e-17}, "its_range_among_the_hybrids_in_decades": 0.8, "in_HSE06": {"coupling_eV_per_u½Å": 0.04, "coupling_taken_at": "Y_Hf–Y_Zr(+1)", "Sommerfeld_factor_at_300_K": 1.0, "coefficient_at_300_K_cm³_per_s": 5.2e-08, "cross_section_cm²": {"150 K": 6e-15, "450 K": 7.7e-15}, "its_activation_energy_near_300_K_eV": 0.01}}, "agreement_between_methods": {"the_level_lies": {"in the gap's lower half": "HSE06, DD-r²SCAN and HISS", "outside the gap": "r²SCAN"}, "the_lower_barrier_on_the_curves_is": {"the hole's": "HSE06, DD-r²SCAN, HISS and r²SCAN"}, "the_electron's_capture_is": {"inverted": "HSE06, DD-r²SCAN, HISS and r²SCAN"}, "the_hole's_capture_is": {"not inverted": "HSE06, DD-r²SCAN, HISS and r²SCAN"}, "range_of_λ_among_the_hybrids_as_percent_of_its_mean": 13}, "atoms_in_HSE06": {"orbital_that_takes_the_carrier": "By Löwdin's projections at x = 0.5 and one k-point, which can make like atoms differ, it has 44% on O12 (mostly p), 30% on O14 (mostly p) and 6% on O3 (mostly p), and 9% on the half of the atoms that is furthest from the defect.", "bonds_and_near_distances_that_change_most_Å_from_+1_to_0": ["O12–O14 2.32 → 2.68", "O14–Hf2 2.339 → 2.124", "O3–Y2 2.881 → 3.030", "O12–Hf1 2.119 → 2.018", "O12–Y2 2.367 → 2.268", "Hf2–O19 2.145 → 2.224", "O15–Hf1 2.147 → 2.223"], "columns": "atom | place at x = 0, in Å from the defect's middle | move to x = 1, in Å | moments at x = 0 and 1, in μB | Bader charges likewise", "nearest_atoms": ["Y1 | 1.42 -0.01 1.29 | 0.02 0.00 0.00 | 0.00 0.00 | 2.28 2.27", "Y2 | -1.42 0.01 -1.29 | -0.01 0.00 0.04 | 0.01 0.00 | 2.28 2.27", "O1 | -0.54 1.73 -2.22 | -0.01 0.02 0.05 | 0.00 0.00 | -1.37 -1.38", "O2 | -0.10 -1.15 0.01 | 0.02 0.00 0.00 | 0.00 0.00 | -1.38 -1.38", "O3 | 0.33 1.63 0.32 | 0.15 0.07 0.06 | 0.04 0.00 | -1.38 -1.39", "O4 | 3.25 1.04 0.49 | 0.04 -0.01 0.01 | 0.00 0.00 | -1.38 -1.38", "O5 | 0.00 -1.15 2.63 | 0.00 0.01 0.00 | 0.00 0.00 | -1.39 -1.39", "O6 | 2.06 0.99 3.23 | 0.00 -0.01 0.01 | 0.00 0.00 | -1.37 -1.37", "O7 | -2.59 -1.43 -2.61 | 0.00 0.00 0.00 | 0.00 0.00 | -1.40 -1.41", "O8 | -3.25 1.07 -2.15 | -0.03 -0.01 0.04 | 0.00 0.00 | -1.36 -1.37", "O9 | 2.60 -1.47 -0.03 | 0.01 -0.01 0.00 | 0.00 0.00 | -1.40 -1.40", "O10 | 0.17 -1.10 -2.59 | 0.00 0.00 0.00 | 0.00 0.00 | -1.39 -1.39", "O11 | -2.73 -1.42 0.04 | -0.02 -0.02 0.00 | 0.00 0.00 | -1.39 -1.39", "O12 | -2.27 1.15 0.60 | 0.17 -0.12 0.06 | 0.53 0.00 | -1.04 -1.39", "O13 | 0.52 -3.50 0.41 | 0.00 0.00 0.00 | 0.00 0.00 | -1.36 -1.36", "Hf1 | -1.11 2.79 1.27 | -0.02 -0.10 -0.01 | 0.00 0.00 | 2.77 2.77", "O14 | -4.54 1.60 0.52 | -0.16 0.05 0.02 | 0.35 0.00 | -1.17 -1.38", "O15 | 0.12 4.03 2.52 | 0.00 -0.01 0.01 | 0.00 0.00 | -1.39 -1.39", "O16 | 3.16 -4.09 0.57 | 0.00 0.01 0.01 | 0.00 0.00 | -1.38 -1.39", "O17 | -2.03 -4.09 0.52 | 0.00 0.00 0.00 | 0.00 0.00 | -1.37 -1.38", "O18 | -7.22 1.00 0.56 | -0.08 -0.01 -0.01 | 0.02 0.00 | -1.37 -1.38", "Hf2 | -6.44 2.73 1.32 | 0.02 -0.05 -0.03 | 0.01 0.00 | 2.78 2.78", "O19 | -7.77 3.88 2.53 | -0.02 0.00 0.01 | 0.00 0.00 | -1.39 -1.40"]}, "curves_in_HSE06": {"columns": "x | Q in u½Å | the cell's energy in eV above its own minimum, of Y_Hf–Y_Zr(+1) | of Y_Hf–Y_Zr(0). Brackets mark a point that the curve leaves out, as one charge's electrons are changing their state there or before it, and a dash one that wasn't obtained.", "points": ["-1.54 | -4.90 | 2.632 | (7.831)", "-1.17 | -3.72 | 1.425 | 5.761", "-0.80 | -2.53 | 0.621 | 3.870", "-0.41 | -1.31 | 0.159 | 2.358", "0.00 | 0.00 | 0.000 | 1.164", "0.25 | 0.79 | 0.052 | 0.651", "0.50 | 1.59 | 0.198 | 0.289", "0.75 | 2.38 | 0.413 | 0.072", "1.00 | 3.17 | (0.610) | 0.000", "1.35 | 4.28 | (0.722) | 0.142", "1.71 | 5.44 | (1.149) | 0.606", "2.08 | 6.60 | (1.917) | 1.412", "2.45 | 7.77 | (3.084) | 2.621"]}, "host_crystal": {"primitive_cell_Å": ["0.0000 5.0511 0.0000", "-0.0077 0.0000 5.0781", "5.2654 0.0000 -0.0080"], "supercell_matrix": [[-2, 1, -1], [1, -2, -1], [-1, -2, 1]], "nearest_image_Å": 12.5, "means_over_directions_in_r²SCAN": {"optical_permittivity": 4.88, "static_permittivity": 23.6, "mean_longitudinal_optical_phonon_meV": 83}, "masses_of_one_band_and_valley_in_HSE06": {"electron": {"density_of_states": 1.8, "harmonic_mean": 1.8}, "hole": {"density_of_states": 2.5, "harmonic_mean": 1.7}}}, "notes_on_the_results": {"notes_with_values_in_HSE06_unless_they_name_another_method": ["Y_Hf–Y_Zr(+1) is never the lowest charge (a negative U), by at least 0.06 eV: +2 and 0 are equal at 0.39 eV from the valence band's edge.", "The search for starts, in HSE06 or r²SCAN, met a state well under its own lowest Y_Hf–Y_Zr(+1), at this charge or another, in which the host had rearranged further or another defect had formed. That state wasn't taken as a start.", "This Y_Hf–Y_Zr(0) lies 0.24 eV above the lowest that was found at that charge, and so is metastable. The level between the two charges' lowest states is at 0.33 eV from the valence band's edge.", "In r²SCAN the level lies outside the gap, so one of the two charges would give up its carrier to a band.", "With no defect, this host traps two holes in HSE06 as an O–O bond, and this level is little deeper than that, if at all. "]}, "run_times": ["HSE06 relaxation and search for lower electronic states in our DFT code, 3 runs (144 atoms): 26 to 34 s each on one H100.", "HSE06 in our DFT code: both charges' relaxations, the points of both curves, and the searches for lower electronic states (144 atoms): 246 s on one H100.", "HSE06 relaxation of the perfect supercell, and band edges in the primitive cell, in our DFT code (144 atoms): 24 s on one H200.", "HSE06 electron–phonon couplings with the band edges in our DFT code (144 atoms): 139 s on one H100.", "DD-r²SCAN in our DFT code: both charges' relaxations, the points of both curves, and the searches for lower electronic states (144 atoms): 266 s on one H100.", "DD-r²SCAN relaxation of the perfect supercell, and band edges in the primitive cell, in our DFT code (144 atoms): 24 s on one H200.", "HISS in our DFT code: both charges' relaxations, the points of both curves, and the searches for lower electronic states (144 atoms): 314 s on one H100.", "HISS relaxation of the perfect supercell, and band edges in the primitive cell, in our DFT code (144 atoms): 34 s on one H200.", "r²SCAN in our DFT code: both charges' relaxations, the points of both curves, and the searches for lower electronic states (144 atoms): 808 s on 32 vCPUs (Intel Xeon 6975P-C).", "r²SCAN relaxation of the perfect supercell, and band edges in the primitive cell, in our DFT code (144 atoms): 17 s on 32 vCPUs (AMD EPYC)."]}